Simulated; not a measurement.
{"formula": "CaIn15Sn4", "space_group": "P4/mmm", "property": "orbital make-up of the electronic states", "method": {"name": "r²SCAN, with Löwdin's projections of the states", "program": "our DFT code", "known_error": "In our tests on 61 crystals, our DFT code and VASP agreed within 0.05 eV on a centre and 1 point on a share nine times in ten, but another choice of orbitals often changes a share by 10 to 60% of itself, and typically moves a centre by 0.1 eV, or by 0.3 for an early metal's d and 0.7 for a metal's p."}, "notes": ["Our DFT code projects the states on free atoms' orbitals, made orthogonal by Löwdin's method, and our own script averages over energy, so counts and shares are approximate.", "A shell's centre is the mean energy of the middle 80% of its filled states, over all its element's atoms, and its marks are the means around their 10% and 90% points. Its count includes its share of the bonds, so a formally empty shell has one too.", "Energies are from the Fermi level, and states are counted down to −17 eV. A shell may have gaps between its marks, so its centre is a mean and needn't be a level. Weight in a distant band can pull a mark far out, and the centre too.", "Densities of states are of both spins, and are converged to about 5%, except beside narrow peaks and in dips. Those at the Fermi level are averaged over about 0.1 eV, so beside a steep edge they take in its tail.", "The rest of the states lies in shells that aren't named, such as most elements' outer s, or in no orbital, as between the atoms. Most metals' empty p shells aren't projected on, so their neighbours' counts and shares take in part of that weight.", "The empty d shell of Ca is projected on for the shares, and not for the counts.", "The d shell of Ca is wide enough to take in part of the neighbours' states, so its weight at the Fermi level can be too high.", "These states are calculated without spin–orbit coupling, which would split In 5p and Sn 5p.", "The remaining notes are on the crystal's structure and ground state.", "r²SCAN puts grey tin, the reference for Sn, about 0.1 eV per atom too far below white tin, the metal (against the real difference in Mehl et al., arXiv:2010.07168). So a metal's formation energy can be about 0.1 eV too high for each Sn atom, as our fit to measured intermetallics also finds, with a wide scatter. That changes its energy above the hull only where elemental Sn is a competing phase."], "values": {"filled_shells": {"In 5s": {"electrons_per_atom": 1.4, "centre_eV": -4.54, "lower_mark_eV": -8.3, "upper_mark_eV": -1.0}, "In 5p": {"electrons_per_atom": 1.8, "centre_eV": -3.56, "lower_mark_eV": -8.2, "upper_mark_eV": -0.6}, "Sn 5s": {"electrons_per_atom": 1.6, "centre_eV": -6.44, "lower_mark_eV": -9.4, "upper_mark_eV": -1.9}, "Sn 5p": {"electrons_per_atom": 2.3, "centre_eV": -3.1, "lower_mark_eV": -7.1, "upper_mark_eV": -0.5}}, "states_at_the_fermi_level_per_eV_per_atom": 0.44, "mean_states_per_eV_per_atom_in_ranges_from_the_fermi_level": {"−1.5 to 0 eV": 0.45, "−0.3 to 0 eV": 0.47, "0 to 0.3 eV": 0.48, "0 to 1.5 eV": 0.47}, "shares_at_the_fermi_level_percent": {"In 5p": 49, "In 5s": 21, "Sn 5p": 19, "Ca 3d": 4, "Sn 5s": 4, "the rest": 3}, "states_at_the_fermi_level_per_eV_per_atom_of_its_element": {"Ca 3d": 0.34, "In 5s": 0.12, "In 5p": 0.29, "Sn 5s": 0.084, "Sn 5p": 0.43}}, "structure": {"cell": {"a": 4.834, "c": 22.795}, "sites": [["Ca", "1a", 0, 0, 0], ["In", "1c", 0.5, 0.5, 0], ["In", "2e", 0, 0.5, 0.5], ["In", "2h", 0.5, 0.5, 0.204], ["In", "2h", 0.5, 0.5, 0.4022], ["In", "4i", 0, 0.5, 0.1002], ["In", "4i", 0, 0.5, 0.3001], ["Sn", "2g", 0, 0, 0.1894], ["Sn", "2g", 0, 0, 0.3971]], "relaxed_in": "r²SCAN", "starting_structure": "a calculated one from the Alexandria database"}, "ground_state": {"method": "r²SCAN", "program": "our DFT code", "energy_above_hull_meV_per_atom": 74, "magnetic_order": "none"}, "notes_on_the_results": {"notes": ["Within 1.5 eV of the Fermi level the density of states, per eV and atom and averaged over about 0.1 eV, is highest (0.56) at +1.45 eV. Within 1.5 eV of the Fermi level it is lowest (0.42) at −0.45 eV."]}, "run_times": {"this_property": ["Our DFT code, r²SCAN single point with density of states, 2 runs (20 atoms, 192 k-points, 588-point k-mesh for the density of states): 42 to 94 s each on 16 vCPUs.", "Of these, the runs added for the analysis of the shells (methods run: r²SCAN) used 11 vCPU-minutes.", "Of these, the runs added for the analysis of the Fermi level (methods run: r²SCAN) used 25 vCPU-minutes.", "A calculation may also rest on runs that weren't added for it."]}}